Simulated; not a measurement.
{"formula": "Ba8ZrTi7O24", "space_group": "I4mm", "property": "refractive index and optical absorption", "method": {"name": "r²SCAN by independent particles, moved to HSE06's gap, without excitons, local fields, phonons or spin–orbit coupling", "program": "dft", "known_error": "In our tests on 54 crystals with direct gaps over 1.2 eV, it missed the refractive index measured below the gap by 3% on average, while Abbe numbers were about a quarter too high, and absorption near the edge was often only half the measured."}, "notes": ["But for a few atoms, the crystal's cell is nearly 8 copies of a smaller one. The smaller cell's bands and phonon branches are folded into this one's zone, so a gap may be direct, or a state or mode lie at Γ, only by that folding.", "The onsets share the error of HSE06's gap. In our tests on 25 oxides of early transition metals to which it gave 2 to 4 eV, HSE06 missed the measured gap, mostly an edge of absorption, by 0.4 eV on average, and was usually too wide.", "The remaining notes are on the crystal's structure and ground state.", "The gap in r²SCAN is typically 20 to 30% too narrow, by our tests."], "values": {"refractive_index_at_long_wavelengths": 2.21, "electronic_permittivity": 4.88, "refractive_index_at_589_nm": 2.28, "refractive_index_at_589_nm_by_polarisation": {"across c": 2.3, "along c": 2.25}, "birefringence_at_long_wavelengths": 0.038, "birefringence_at_589_nm": 0.056, "abbe_number": 22, "onset_of_direct_absorption_at_1_per_μm_eV": 3.78, "onset_above_band_gap_eV": 0.43, "onset_of_direct_absorption_at_10_per_μm_eV": 4.32, "direct_absorption_at_589_nm_per_μm": 0, "efficiency_of_an_ideal_solar_cell_0.5_μm_thick_by_direct_absorption_percent": 0.3}, "structure": {"cell": {"a": 8.01, "c": 16.438}, "sites": [["Ba", "8c", 0.2455, 0.2455, 0], ["Ba", "8c", 0.2481, 0.2481, 0.2528], ["Zr", "2a", 0, 0, 0.6266], ["Ti", "2a", 0, 0, 0.1312], ["Ti", "2a", 0, 0, 0.3795], ["Ti", "2a", 0, 0, 0.8773], ["Ti", "4b", 0, 0.5, 0.1321], ["Ti", "4b", 0, 0.5, 0.381], ["O", "2a", 0, 0, 0.2433], ["O", "2a", 0, 0, 0.4918], ["O", "2a", 0, 0, 0.7503], ["O", "2a", 0, 0, 0.9914], ["O", "4b", 0, 0.5, 0.2431], ["O", "4b", 0, 0.5, 0.4911], ["O", "8d", 0.2487, 0, 0.1222], ["O", "8d", 0.2489, 0, 0.3712], ["O", "8d", 0.2512, 0, 0.8719], ["O", "8d", 0.2592, 0, 0.6199]], "relaxed_in": "r²SCAN", "starting_structure": "an ordered model of a disordered alloy, made by putting other elements into a structure from the Materials Project or the Crystallography Open Database and relaxing it with the learned potential PET-OMat"}, "ground_state": {"method": "r²SCAN", "program": "dft", "energy_above_hull_meV_per_atom": 5, "magnetic_order": "none"}, "notes_on_the_results": {"notes": ["Every transition is moved up by 1.09 eV, which makes the least direct gap 3.34 eV, as in HSE06. That is also its band gap.", "The transition across r²SCAN's least direct gap, at Γ, is forbidden or nearly so: its Kane energy 2|p|²/m is under 0.01 eV. The first transition at that point whose mean Kane energy is 1 eV or more lies 0.42 eV higher.", "Direct absorption that is under 1 per μm, but can still matter in a thick piece, begins at the least direct gap of 3.34 eV.", "Some polarisation reaches 1 per μm at 3.77 eV, and at 4.26 eV all of them do, a spread of 0.50 eV. By axis, it is first reached at 3.77 eV across c and 4.26 eV along c.", "Up to 10 eV, the mean ε₂, smoothed, has peaks of 7.5 at 5.6 eV and 4.4 at 8.6 eV."]}, "run_times": {"this_property": ["HSE06 single point with band energies (40 atoms, 16 k-points, bands at 2 k-points): 90 s on 16 vCPUs (AMD EPYC).", "r²SCAN single point with independent-particle optics (40 atoms, 32 k-points, 195 empty bands): 11 min on 16 vCPUs (AMD EPYC).", "r²SCAN single point with independent-particle optics (40 atoms, 32 k-points, 1 k-point for the optics, 136 empty bands): 79 s on 4 vCPUs (AMD EPYC).", "Together these used 3.4 vCPU-hours."]}}